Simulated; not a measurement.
{"formula": "Mn2RuRh9", "space_group": "P4/mmm", "property": "relaxed structure and formation energy", "method": {"name": "r²SCAN", "program": "dft", "known_error": "On magnetic metals in our tests, it missed measured formation enthalpies by 0.08 eV per atom and volumes by 2% on average. Its competing phases and elements may have used any of our builds. Put on one zero, their energies agreed within 0.13 meV per atom in nine of ten, but about one magnetic run in fifty ended in another state."}, "notes": ["A learned potential took the relaxation's first steps, and DFT finished it. No distortion of lower symmetry was looked for, except any that an order of spins or orbitals brings, so the crystal may be unstable against one.", "The hull is built from a list of measured and predicted phases of these elements, in the same method. Most of those were relaxed by a learned potential and then loosely by DFT, which in a few left the potential's cell as it was.", "In our tests the cohesive energies of 22 transition metals missed by 0.4 eV per atom on average, and a compound carries its elements' errors in proportion.", "The states at the Fermi level are averaged over about 0.1 eV.", "A label such as Rh1 counts that element's sites, in the structure's order.", "The formation energy is relative to antiferromagnetic δ-Mn (lower in r²SCAN than its usual form), hcp Ru and fcc Rh.", "Our list of phases has no other structure of this formula, so none was compared.", "r²SCAN can give a metal moments that are too large, or that the real one lacks, and can choose the wrong order."], "values": {"formation_energy_eV_per_atom": -0.145, "energy_above_hull_meV_per_atom": 14, "cohesive_energy_eV_per_atom": 5.29, "band_gap_eV": 0.0, "states_at_fermi_level_per_eV_per_atom": 1.01, "unenhanced_sommerfeld_coefficient_mJ_per_K2_per_mol_of_atoms": 2.37, "density_g_per_cm3": 11.48, "volume_Å3_per_atom": 13.71, "magnetic_order": "antiferromagnetic", "kind_of_order_is_decided_in_this_method": true, "net_moment_μB_per_formula_unit": 0.0, "dimensions_of_bonding": 3, "is_polar": false, "nearest_neighbours_Å": {"Rh–Rh": 2.66, "Ru–Rh": 2.66, "Mn–Rh": 2.68}, "neighbours": {"Mn": "12 Rh (8 at 2.68 and 4 at 2.73 Å) [cuboctahedron]", "Ru": "12 Rh (8 at 2.66 and 4 at 2.68 Å) [cuboctahedron]", "Rh1": "8 Rh at 2.66 Å and 4 Ru at 2.68 Å [cuboctahedron]", "Rh2": "4 Mn at 2.68 Å and 8 Rh (4 at 2.68 and 4 at 2.70 Å) [cuboctahedron]", "Rh3": "4 Mn at 2.68 Å and 8 Rh (4 at 2.70 and 4 at 2.71 Å) [cuboctahedron]", "Rh4": "2 Ru at 2.66 Å, 8 Rh (2 at 2.66, 4 at 2.68 and 2 at 2.71 Å) and 2 Mn at 2.73 Å [cuboctahedron]"}, "shortest_distances_of_other_pairs_Å": {"Mn–Mn": 3.78, "Ru–Ru": 3.79, "Mn–Ru": 3.83}, "lowest_mixture_of_other_formulas": [{"formula": "MnRh7", "space_group": "Fm-3m", "share_of_atoms": 0.778, "formation_energy_eV_per_atom": -0.129, "structure_is_by_analogy": true}, {"formula": "MnRh", "space_group": "Pm-3m", "share_of_atoms": 0.139, "formation_energy_eV_per_atom": -0.42, "structure_is_from": "the Materials Project"}, {"formula": "Ru", "share_of_atoms": 0.083}], "energy_above_that_mixture_meV_per_atom": 14}, "structure": {"cell": {"a": 3.791, "c": 11.444}, "sites": [["Mn", "2g", 0, 0, 0.3349], ["Ru", "1a", 0, 0, 0], ["Rh", "1c", 0.5, 0.5, 0], ["Rh", "2e", 0, 0.5, 0.5], ["Rh", "2h", 0.5, 0.5, 0.3323], ["Rh", "4i", 0, 0.5, 0.1637]], "relaxed_in": "r²SCAN", "before_relaxation": {"source": "a calculated one from the Alexandria database", "space_group": "P4/mmm", "cell": {"a": 3.818, "c": 11.497}, "sites": [["Mn", "2g", 0, 0, 0.3377], ["Ru", "1a", 0, 0, 0], ["Rh", "1c", 0.5, 0.5, 0], ["Rh", "2e", 0, 0.5, 0.5], ["Rh", "2h", 0.5, 0.5, 0.3324], ["Rh", "4i", 0, 0.5, 0.1656]]}}, "run_times": {"relaxation_and_ground_state": ["The learned potential PET-OMat, first guess at the structure, which DFT may not use (12 atoms): 10 s on 4 vCPUs (AMD EPYC).", "r²SCAN single point, 3 runs (12 atoms, spin-polarised): from 12 s (50 k-points) to 26 s (256 k-points, light settings) on 4 vCPUs (AMD EPYC), summing to 60 s.", "r²SCAN single point, 12 runs (spin-polarised): from 13 s to 38 s (both of those: 24 atoms, 128 k-points, light settings) on 16 vCPUs, summing to 4.0 min.", "r²SCAN relaxation, 2 runs (12 atoms, 256 k-points, spin-polarised): 17 s (6 steps) and 20 s (5 steps) on 16 vCPUs (AMD EPYC).", "r²SCAN single point with band energies (12 atoms, 486 k-points, bands at 126 k-points, spin-polarised): 31 s on 16 vCPUs (AMD EPYC).", "Together these used 87 vCPU-minutes."]}}